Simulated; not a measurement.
{"formula": "Ba2Au4Zn3Sn", "space_group": "P-4m2", "property": "orbital make-up of the electronic states", "method": {"name": "r²SCAN, with Löwdin's projections of the states", "program": "our DFT code", "known_error": "In our tests on 61 crystals, our DFT code and VASP agreed within 0.05 eV on a centre and 1 point on a share nine times in ten, but another choice of orbitals often changes a share by 10 to 60% of itself, and typically moves a centre by 0.1 eV, or by 0.3 for an early metal's d and 0.7 for a metal's p."}, "notes": ["Our DFT code projects the states on free atoms' orbitals, made orthogonal by Löwdin's method, and our own script averages over energy, so counts and shares are approximate.", "A shell's centre is the mean energy of the middle 80% of its filled states, over all its element's atoms, and its marks are the means around their 10% and 90% points. Its count includes its share of the bonds, so a formally empty shell has one too.", "In our tests against measurement (in arXiv:1505.05245 and arXiv:2007.11150), r²SCAN put the d states of Zn and Cd 1.6 to 3.2 eV too high.", "Energies are from the Fermi level, and states are counted down to −12 eV, or −17 for Ba 5p, Zn 3d, Sn 5s and Sn 5p. A shell may have gaps between its marks, so its centre is a mean and needn't be a level. Weight in a distant band can pull a mark far out, and the centre too.", "Densities of states are of both spins, and are converged to about 5%, except beside narrow peaks and in dips. Those at the Fermi level are averaged over about 0.1 eV, so beside a steep edge they take in its tail.", "The empty d shell of Ba is projected on for the shares, and not for the counts.", "The d shell of Ba is wide enough to take in part of the neighbours' states, so its weight at the Fermi level can be too high.", "These states are calculated without spin–orbit coupling, which would split Au 5d, Ba 5p and Sn 5p."], "caution": "Some of these results are doubtful; see the notes after them.", "structure": {"cell": {"a": 4.73, "c": 10.508}, "sites": [["Ba", "2g", 0, 0.5, 0.24], ["Au", "1a", 0, 0, 0], ["Au", "1b", 0.5, 0.5, 0], ["Au", "2g", 0, 0.5, 0.6357], ["Zn", "1c", 0.5, 0.5, 0.5], ["Zn", "2g", 0, 0.5, 0.8843], ["Sn", "1d", 0, 0, 0.5]], "relaxed_in": "r²SCAN", "starting_structure": "a calculated one from the Alexandria database"}, "values": {"filled_shells": {"Ba 5p": {"electrons_per_atom": 6.0, "centre_eV": -13.75, "lower_mark_eV": -13.9, "upper_mark_eV": -13.4}, "Au 5d": {"electrons_per_atom": 9.8, "centre_eV": -4.74, "lower_mark_eV": -5.9, "upper_mark_eV": -3.8}, "Zn 3d": {"electrons_per_atom": 10.0, "centre_eV": -7.48, "lower_mark_eV": -7.6, "upper_mark_eV": -6.9}, "Sn 5s": {"electrons_per_atom": 1.7, "centre_eV": -7.31, "lower_mark_eV": -9.2, "upper_mark_eV": -2.5}, "Sn 5p": {"electrons_per_atom": 3.5, "centre_eV": -2.76, "lower_mark_eV": -6.3, "upper_mark_eV": -0.4}}, "states_at_the_fermi_level_per_eV_per_atom": 0.37, "mean_states_per_eV_per_atom_in_ranges_from_the_fermi_level": {"−1.5 to 0 eV": 0.36, "−0.3 to 0 eV": 0.36, "0 to 0.3 eV": 0.42, "0 to 1.5 eV": 0.46}, "shares_at_the_fermi_level_percent": {"Ba 5d": 30, "Sn 5p": 14, "Au 5d": 5, "Sn 5s": 1, "the rest": 50}, "states_at_the_fermi_level_per_eV_per_atom_of_its_element": {"Ba 5d": 0.55, "Au 5d": 0.05, "Zn 3d": 0.004, "Sn 5s": 0.025, "Sn 5p": 0.51}}, "ground_state": {"method": "r²SCAN", "program": "our DFT code", "energy_above_hull_meV_per_atom": 33, "magnetic_order": "none"}, "notes_on_the_results": {"notes": ["Within 1.5 eV of the Fermi level the density of states, per eV and atom and averaged over about 0.1 eV, is highest (0.65) at +0.70 eV. Within 1.5 eV of the Fermi level it is lowest (0.28) at the lower end of that range.", "The rest of the states lies in shells that aren't named, such as most elements' outer s, or in no orbital, as between the atoms. At the Fermi level it is so large that the named shells are a poor description. Most metals' empty p shells aren't projected on, so their neighbours' counts and shares take in part of that weight."]}, "run_times": {"this_property": ["Our DFT code, r²SCAN single point with density of states, 2 runs (10 atoms, 256 k-points, 1,372-point k-mesh for the density of states): 42 to 43 s each on 16 vCPUs (AMD EPYC).", "Of these, the runs added for the analysis of the shells (methods run: r²SCAN) used 11 vCPU-minutes.", "Of these, the runs added for the analysis of the Fermi level (methods run: r²SCAN) used 11 vCPU-minutes.", "A calculation may also rest on runs that weren't added for it."]}}